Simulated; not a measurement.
{"formula": "Ti5Fe4Ag", "space_group": "P4/mmm", "property": "altermagnetism and spin splitting", "method": {"name": "r²SCAN", "program": "dft", "known_error": "Its classing of a given order agreed with a second analysis for all 137 antiferromagnets in our tests, so it is as sure as the calculated order and structure."}, "notes": ["In the calculated order, spins are parallel out to 6.67 Å, and opposed in all of the Fe2–Fe2 pairs at 6.81 Å and in none of the Fe1–Fe1 pairs at 7.28 Å. An element's sites are numbered as they come in the structure. The real crystal's pattern can be another.", "The remaining notes are on the crystal's structure and ground state.", "r²SCAN puts the magnetic metals Cr, Fe and Co too low in energy beside many of their compounds, so one that has been made can seem unstable, most of all where that element is among its competing phases.", "r²SCAN can give a metal moments that are too large, or that the real one lacks, and can choose the wrong order."], "structure": {"cell": {"a": 2.975, "c": 15.791}, "sites": [["Ti", "1a", 0, 0, 0], ["Ti", "2g", 0, 0, 0.1865], ["Ti", "2g", 0, 0, 0.3733], ["Fe", "2h", 0.5, 0.5, 0.094], ["Fe", "2h", 0.5, 0.5, 0.2845], ["Ag", "1d", 0.5, 0.5, 0.5]], "relaxed_in": "r²SCAN", "starting_structure": "a calculated one from the Alexandria database"}, "values": {"is_altermagnet": false, "largest_spin_moment_within_a_sphere_μB": 1.58}, "ground_state": {"method": "r²SCAN", "program": "dft", "energy_above_hull_meV_per_atom": 36, "magnetic_order": "antiferromagnetic"}, "notes_on_the_results": {"notes": ["It isn't an altermagnet, since a translation takes one spin's atoms to the other's, which makes the two spins' bands the same at every k-point. None of the orders that were searched is one."]}}